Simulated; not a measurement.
{"formula": "BaO", "space_group": "P6_3/mmc", "property": "point defect", "of": {"defect": "Ni on Ba's site"}, "method": {"name": "r²SCAN supercell at one k-point, searched from several starting structures in PBEsol, relaxed in VASP, given its energies by single points in our DFT code, corrected for its size, and set against HSE06's band edges", "program": "VASP 6.6.1 for the supercells' structures, with our DFT code for their energies, our DFT code for the band edges and the permittivity, and pydefect 0.10.1 for the correction", "known_error": "Twenty-nine levels of Ti to Cu, nearly all in tetrahedral semiconductors, were 0.2 eV from measured ones on average, but both in gaps of over 3.5 eV were 0.8 too high; formation energies were 0.5 eV off for Schottky and Frenkel pairs, nearly all in halides, and a like calculation of neutral oxygen vacancies was 0.8 eV off. All those tests but the oxygen vacancies' had VASP's energies for the supercells, and not our DFT code's. The cells weren't relaxed again in our DFT code, which would usually change the energies only slightly. A capture's relaxation and emission peak are more sensitive to that."}, "notes": ["Charges from +2 to −2 were calculated, in a supercell of 48 atoms whose images lie 10.1 Å apart. There, at one mean-value k-point, away from Γ, VASP relaxed 21 defect structures with PBEsol, and then, with r²SCAN, the best at each charge that the defect held. A relaxation stops, often at its first step in the second functional, once it is predicted to gain under 4 meV more in the first or 8 meV in the second, and that gain is counted. One that runs out of steps may have up to 50 meV left. The size correction (after Kumagai and Oba) uses a static permittivity of 16 to 38 by axis.", "Where Ni has a partly filled d or f shell, its levels are less sure, since r²SCAN misplaces such a shell.", "O₂ is taken as no richer than at 1000 K and 1 bar, and all else is at 0 K.", "The remaining notes are on the crystal's structure and ground state.", "A real form can lie above another if it is made at high pressure or temperature. DFT can also misrank two forms, as r²SCAN puts rutile above anatase, and hcp Co above bcc.", "The gap in r²SCAN is typically 20 to 30% too narrow, by our tests."], "structure": {"cell": {"a": 3.787, "c": 6.616}, "sites": [["Ba", "2c", "1/3", "2/3", 0.25], ["O", "2a", 0, 0, 0]], "relaxed_in": "r²SCAN", "starting_structure": "a calculated one from the Materials Project"}, "values": {"host_band_gap_eV": 3.81, "stable_charges": [2, 1, 0, -1, -2], "transition_levels": [{"charges": "+2/+1", "above_valence_band_eV": 0.56, "below_conduction_band_eV": 3.25}, {"charges": "+1/0", "above_valence_band_eV": 1.37, "below_conduction_band_eV": 2.44}, {"charges": "0/-1", "above_valence_band_eV": 2.26, "below_conduction_band_eV": 1.55}, {"charges": "-1/-2", "above_valence_band_eV": 3.4, "below_conduction_band_eV": 0.4}], "formation_energy_with_fermi_level_at_valence_band_top_eV": {"+2": 0.05, "+1": 0.61, "0": 1.98, "-1": 4.24, "-2": 7.64}, "formation_energy_with_fermi_level_in_mid_gap_eV": 1.98, "growth_for_these_energies": {"favours_the_defect": "most", "chemical_potentials_from_elements_at_0_K_eV": {"Ni": -1.22, "Ba": -3.95}, "in_equilibrium_with": ["solid BaNiO₂ from the Materials Project"]}, "unpaired_electrons": {"+2": 2, "+1": 1, "0": 2, "-1": 1, "-2": 0}, "capture_of_a_carrier": {"charge_before": -1, "captures": "hole", "zero_phonon_line_eV": 2.26, "relaxation_energy_eV": 1.27, "mean_phonon_energy_meV": null, "huang_rhys_factor": null, "classical_barrier_to_nonradiative_capture_eV": null, "emission_peak_if_radiative_eV": 0.98, "emission_width_at_300_K_eV": 0.64}}, "ground_state": {"method": "r²SCAN", "program": "our DFT code", "energy_above_hull_meV_per_atom": 15, "magnetic_order": "none"}, "notes_on_the_results": {"notes": ["Aligned by the mean electrostatic potential, HSE06's valence-band top lies 0.70 eV below r²SCAN's, and its conduction-band bottom 0.34 eV above r²SCAN's, whose gap is 2.77 eV with the supercell's settings. Unless it is said below, a deep level stays put while those edges move, so its depth changes by that edge's shift.", "The formation energies and levels are from single points in our DFT code with r²SCAN, at the same k-point, on the structures that VASP relaxed: the perfect cell's and the defect's at charges of +2, +1, 0, −1 and −2. The elements' energies are our DFT code's too, as the chemical potentials are. The structures, the spins, the orbitals that decide which states count and the relaxation that follows a capture are VASP's. So are r²SCAN's own gap and band edges above, and the energy by which the perfect crystal traps a carrier, which therefore compares only roughly with the energies here.", "At a charge of 0, with two unpaired electrons and 79% of the atoms' spin on one Ni, it has 3 O at 1.90 to 2.03 Å, where Ba had 6 O at 2.74 Å, and lies 0.7 Å off the site, and 2 O atoms have moved 0.7 Å towards the defect's site. At a charge of −1, with one unpaired electron and 87% of the atoms' spin on one Ni, it has 2 O at 1.82 Å, where Ba had 6 O at 2.74 Å, and lies 1.3 Å off the site. At a charge of +1, with one unpaired electron and 73% of the atoms' spin on one Ni, it has 4 O at 1.84 to 1.97 Å, where Ba had 6 O at 2.74 Å, and lies 0.8 Å off the site, and 4 O atoms have moved 0.6 to 0.7 Å towards the defect's site. At a charge of +2, with two unpaired electrons and 50% of the atoms' spin on one Ni, it has 4 O at 1.85 Å, where Ba had 6 O at 2.74 Å, and lies 0.7 Å off the site, and 4 O atoms have moved 0.7 Å towards the defect's site. At a charge of −2, it has 2 O at 1.90 Å, where Ba had 6 O at 2.74 Å, and lies 1.5 Å off the site.", "At a charge of −1 the defect can capture a hole from the valence-band top, which frees 2.26 eV. The atoms then move, and give 1.27 eV to phonons, so the emission peaks at 0.98 eV. Of that relaxation, 0.35 eV is the correction for the cell's size, mostly for the ions' polarisation beyond it. The motion and its forces are only those within the cell. By the forces that set off that motion, the phonons' mean energy is 31 meV, and so the Huang–Rhys factor is 41. That makes the band 0.47 eV wide at half its height in the cold, and 0.64 eV at 300 K. The two states' parabolas cross 0.19 eV up, which is the classical barrier to capture without light. Any error in HSE06's gap passes into these energies. The atoms' path between the two charges isn't known, so the phonons' energy, the Huang–Rhys factor and the barrier can't be trusted. This isn't the light of a transition within Ni's own d or f shells, which wasn't calculated. The hole is taken from its band's edge, though by this method it first traps itself in this crystal, by 0.19 eV, which would lower the zero-phonon line by as much. In our tests in GaN, this method's emission peaks were 0.15 to 0.9 eV too low.", "The level (+2/+1) lies inside r²SCAN's own valence band, and would leave the gap if it moved with that edge to HSE06's. An electron that might trap itself beside it wasn't sought. Places off the site weren't searched at a charge of 0, and so small an ion may lie lower at one. Only the nearest neighbours are listed, so longer bonds may be left out. HSE06 often makes so wide a gap too narrow, by a few tenths of an eV or, in the widest, by over 2 eV, so levels may lie further from one edge or both than is given, and one just inside the true gap may be missed. The edges' error also passes into the formation energies of charged states, and of those with a shallow or localised carrier.", "The remaining notes are on the crystal's structure and ground state.", "The crystal lies 15 meV per atom above another structure of this formula, a measured one (COD 9008599) in space group Fm-3m."]}, "run_times": {"this_property": ["Our DFT code, r²SCAN single point, 7 runs: from 4 s (4 atoms, 144 k-points) to 41 s (48 atoms, 1 k-point, spin-polarised, charged cell) on 4 vCPUs (Intel Xeon), summing to 3.0 min.", "Our DFT code, HSE06 single point with band energies (4 atoms, 144 k-points, bands at 1 k-point): 7 s on 16 vCPUs (AMD EPYC).", "Our DFT code, r²SCAN single point with band energies (4 atoms, 320 k-points, bands at 4 k-points): 7 s on 4 vCPUs (Intel Xeon Platinum 8259CL).", "Our DFT code, r²SCAN DFPT Γ-point phonons, permittivity and Born charges with their ground state (4 atoms, 196 k-points, 196-point k-mesh for the density and further k-points of its own for the field's response): 15 s on 4 vCPUs (Intel Xeon 6975P-C).", "pydefect, finite-size charge corrections, 23 runs: 2 to 3 s each on 4 vCPUs (AMD EPYC), summing to 50 s.", "Its runs, timed or not, include those on the perfect crystal, and any on an element, but not those behind its hull of competing phases."]}}